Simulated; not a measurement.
{"formula": "CuIn2SbO6", "space_group": "R3", "property": "electric field gradients and quadrupole couplings", "method": {"name": "r²SCAN", "program": "dft", "known_error": "In our tests on 74 crystals, 83 quadrupole couplings of various elements lay typically 10% from the measured ones, and within 25% four times in five, though small ones can be far off."}, "notes": ["The gradients are for atoms at rest. Vzz is the tensor's principal value of largest size. A coupling is the size of eQVzz/h, for the isotope's tabulated quadrupole moment Q (Stone, IAEA, INDC(NDS)-0833, 2021). A site's number counts its element's sites in the structure's order.", "Spin–orbit coupling is left out, which can move the gradients at and beside In and Sb. In our tests it moved some heavy elements' by next to nothing, and Bi's in Bi₂Se₃ by over half.", "The remaining notes are on the crystal's structure and ground state.", "r²SCAN binds monovalent Cu in oxides too weakly against divalent Cu and the metal, by about 0.1 eV for each Cu atom in our test against measurement. So it makes Cu₂O unstable against CuO and Cu, though the real one is stable.", "r²SCAN puts Cu's and Ag's filled d levels too high, so such a compound's gap is typically 0.8 to 1.5 eV too narrow, and can close."], "caution": "Some of these results are doubtful; see the notes after them.", "structure": {"cell": {"a": 5.434, "c": 14.708}, "sites": [["Cu", "3a", 0, 0, 0], ["In", "3a", 0, 0, 0.2318], ["In", "3a", 0, 0, 0.7456], ["Sb", "3a", 0, 0, 0.4368], ["O", "9b", 0.0073, 0.3579, 0.168], ["O", "9b", 0.0104, 0.7209, 0.3459]], "relaxed_in": "r²SCAN", "starting_structure": "a calculated one from the Alexandria database"}, "values": {"sites": {"Cu": {"Vzz_1e21_V_per_m2": 12.0, "asymmetry": 0.0, "Vzz_axis": "along c", "isotope": "63Cu", "quadrupole_coupling_size_MHz": 63.6, "highest_NQR_line_MHz": 31.8}, "In1": {"Vzz_1e21_V_per_m2": 0.63, "asymmetry": 0.0, "isotope": "115In", "quadrupole_coupling_size_MHz": 11.8, "highest_NQR_line_MHz": 1.97}, "In2": {"Vzz_1e21_V_per_m2": 5.21, "asymmetry": 0.0, "isotope": "115In", "quadrupole_coupling_size_MHz": 97.2, "highest_NQR_line_MHz": 16.2}, "Sb": {"Vzz_1e21_V_per_m2": 2.7, "asymmetry": 0.0, "isotope": "121Sb", "quadrupole_coupling_size_MHz": 35.4, "highest_NQR_line_MHz": 10.6}, "O1": {"Vzz_1e21_V_per_m2": -8.78, "asymmetry": 0.88, "isotope": "17O", "quadrupole_coupling_size_MHz": 5.44, "highest_NQR_line_MHz": 1.47}, "O2": {"Vzz_1e21_V_per_m2": -4.7, "asymmetry": 0.74, "isotope": "17O", "quadrupole_coupling_size_MHz": 2.91, "highest_NQR_line_MHz": 0.804}}}, "ground_state": {"method": "r²SCAN", "program": "dft", "energy_above_hull_meV_per_atom": 92, "magnetic_order": "none"}, "notes_on_the_results": {"notes": ["By Löwdin's projections, Cu's d orbitals hold 9.78 electrons, and dxy + dx²−y² − (dxz + dyz)/2 − dz² is −0.02, with z along the axis of Vzz. These counts move charge from anions to cations, so they compare only between sites with like neighbours, and to about 0.03 electron. A positive imbalance makes Vzz more positive, but uneven p orbitals, which aren't counted, often outweigh it.", "At In1, In2, Sb, O1 and O2, a coarser mesh of k-points may change the gradient by up to a quarter, or by 0.04 × 10²¹ V/m² where it is small.", "Where the asymmetry is near 1, Vzz's sign and axis say little.", "The remaining notes are on the crystal's structure and ground state.", "Spin–orbit coupling takes the ground state's density of states at the Fermi level from 0.13 to 0.00 per eV per atom."]}, "run_times": {"this_property": ["r²SCAN single point with electric field gradients, 2 runs (10 atoms): 20 s (12×12×12 k-mesh) and 36 s (15×15×15 k-mesh) on 16 vCPUs (AMD EPYC).", "r²SCAN single point (10 atoms, 9×9×9 k-mesh): 14 s on 16 vCPUs (AMD EPYC).", "Together these used 19 vCPU-minutes."]}}